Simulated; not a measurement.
{"conductor": "NiSi (MnP type)", "space_group": "Pnma", "grain_boundary": "asymmetric 113° boundary (-1 0 2)/(0 2 -1)", "series": ["Asymmetric high-angle grain boundaries in NiSi (MnP type)"], "method_of_the_energies": "Plane-wave PAW DFT in our DFT code, at 0 K, without vibrations or spin–orbit coupling. The periodic cell has 316 atoms, and two boundaries about 16 Å apart, which an inversion makes alike. r²SCAN relaxed its atoms (to 0.015 eV/Å, on a coarser mesh, and without the program's test for saddles) and its third vector. The energies are single points on a mesh of 16 k-points in the whole zone, in a single layer along the normal, with a Gaussian smearing of 0.15 eV extrapolated to none, and with the search for lower electronic states on. Those in PBEsol and RPBE are on r²SCAN's structures, scaled evenly to each method's own bulk volume. The plane waves fade out smoothly around 480 eV in r²SCAN, 450 eV in PBEsol and 450 eV in RPBE. The boundary's energy is the excess over the perfect crystal, strained as each grain is, on the same k-points in the plane, so that much of their error cancels.", "method_of_the_resistance": "Landauer transmission at zero bias between two semi-infinite perfect crystals, from plane-wave PAW DFT in our DFT code, in r²SCAN, PBEsol and LAK (the meta-GGA of Lebeda, Aschebrock and Kümmel), all on one structure. The junction's potential comes from a slab of 455 atoms, with about 15 Å or more of each crystal, k-points that span 38 Å or more, a Gaussian smearing of 0.1 eV and no search for lower electronic states. Each crystal's potential comes from a bulk run of its own. The plane waves fade out smoothly around 480 eV in r²SCAN, 360 eV in PBEsol and 570 eV in LAK. The conductance per area, G, is averaged over the electrons' energies at 300 K, with the atoms at rest, and is summed over 42 inequivalent k-points in r²SCAN, on a fixed mesh of 10×8. With G₁ and G₂ the perfect crystals' ballistic conductances, the specific resistance is 1/G − (1/G₁ + 1/G₂)/2, a formula that takes the arriving electrons' directions to be randomised. 1 fΩ m² is 10⁻¹⁵ Ω m². The junction is one boundary of the periodic cell, cut midway to the next on each side, and not relaxed again. The program's second, refined self-consistent run was left out.", "structure_found_by": "Learned potentials only proposed the structures. 4 independent searches, and one more from their best, made 7,378 trials on the learned PET-MAD-XS, many with annealing, that varied the grains' slide and the boundary's number of atoms, and exchanged unlike atoms, at the crystal's own composition. The learned PET-MAD ranked the best, and another learned potential annealed the lowest again. r²SCAN relaxed 20 candidates, and this is the lowest that ended soundly, as the relaxation's mesh ranked them. No larger repeat was tried, and the search kept the boundary to a layer about 10 Å thick.", "tests": "These tests began from our usual meshes, which have a single layer of k-points along the normal. We tested one randomly drawn high-angle boundary in each of nine conductors, in r²SCAN. Grains about 1.7 times as thick changed the energy by at most 3%. Outside MoSi2, they changed the resistance by 4% in Cu and by under 2% in the rest. In six, 18 Å of each crystal in place of 11, and a finer sum over k-points, each changed the resistance by under 1%. MoSi2's changed by 7% with a longer slab and by 2% with a finer sum. Searches twice as long, from other seeds, changed the energy by at most 1.9% for eight boundaries in elemental metals and eight in compounds, but two of their resistances by 5 and 9%. For one boundary each in CoAl, RhAl, IrAl, NiSi and NiSi2, 22 Å of each crystal in place of 15 changed the resistance by at most 0.4%, though a crystal's potential had strayed by up to 0.5 eV. On 15 ordered grain boundaries in 11 conductors, 25 Å of each crystal in the slab changed the resistance by at most 0.5%. As a second code, SIESTA with TBtrans repeated 21 of our smaller general boundaries and faults in PBEsol, on the same structures and by the same formula. Of those, 9 had guests, and all were drawn at random. Our DFT code's whole resistance differed from SIESTA's by a median 0.9%, and by at most 19%.", "lab_check": "We found no usable measurement of the resistance of a boundary or fault in such a compound. On elemental metals' clean boundaries this method missed its lab check, as in earlier studies, since real polycrystals resisted up to several times as much. These energies haven't been compared with measurements.", "geometry": {"chosen": "At random, from the boundaries with unlike planes on the two sides that fit a small periodic cell, are turned by over 15° and lie over 10° from a symmetric one. It stands for a general boundary, but isn't a draw from a real film's.", "lower grain": {"plane": "(-1 0 2)", "along_x": "[0 -1 0]"}, "upper grain": {"plane": "(0 2 -1)", "along_x": "[-1 0 0]"}, "disorientation_deg": 113, "that_smallest_equivalent_rotation's_axis_from_the_boundary's_normal_deg": 71, "largest_strain_of_either_grain_in_the_plane_percent": 0.94, "r²SCAN_lattice_constants_A": [5.111, 3.345, 5.569]}, "energy_J_m2": {"r²SCAN": 1.21, "PBEsol": 1.24, "RPBE": 1.06}, "resistance": {"r²SCAN": {"specific_resistance_fOhm_m2": 2.16, "conductance_per_fOhm_m2": 0.2546, "perfect_crystal's_ballistic_conductance_per_fOhm_m2": {"lower grain": 0.572, "upper grain": 0.56}, "percent_of_channels_reflected": {"lower grain": 55.5, "upper grain": 54.5}, "percent_that_must_reflect_for_want_of_a_channel_at_the_same_wavevector_of_this_cell": {"lower grain": 9.0, "upper grain": 7.0}, "change_in_the_resistance_on_every_other_k_point_percent": -0.5}, "PBEsol": {"specific_resistance_fOhm_m2": 2.09, "conductance_per_fOhm_m2": 0.2609, "perfect_crystal's_ballistic_conductance_per_fOhm_m2": {"lower grain": 0.579, "upper grain": 0.567}, "percent_of_channels_reflected": {"lower grain": 54.9, "upper grain": 54.0}, "percent_that_must_reflect_for_want_of_a_channel_at_the_same_wavevector_of_this_cell": {"lower grain": 8.0, "upper grain": 7.0}, "change_in_the_resistance_on_every_other_k_point_percent": -0.3}, "LAK": {"specific_resistance_fOhm_m2": 2.21, "conductance_per_fOhm_m2": 0.2505, "perfect_crystal's_ballistic_conductance_per_fOhm_m2": {"lower grain": 0.571, "upper grain": 0.554}, "percent_of_channels_reflected": {"lower grain": 56.1, "upper grain": 54.8}, "percent_that_must_reflect_for_want_of_a_channel_at_the_same_wavevector_of_this_cell": {"lower grain": 9.0, "upper grain": 6.0}, "change_in_the_resistance_on_every_other_k_point_percent": -0.3}}, "its_range_across_methods_as_percent_of_their_mean": 5.9, "resistivity_that_one_such_boundary_across_a_line_every_10_nm_would_add_uOhm_cm": {"r²SCAN": 21.6, "PBEsol": 20.9, "LAK": 22.1}, "resistance_over_that_of_a_wall_that_scatters_every_electron_at_random": {"r²SCAN": 1.2, "PBEsol": 1.2, "LAK": 1.2}, "copper_by_the_same_methods": {"of": "the mean of six asymmetric high-angle grain boundaries", "specific_resistance_fOhm_m2": {"r²SCAN": 0.185, "PBEsol": 0.184, "LAK": 0.19}, "this_one's_over_that": {"r²SCAN": 12, "PBEsol": 11, "LAK": 12}}, "another_form_of_this_boundary": {"about": "In r²SCAN, the highest form on which one of the searches ended, as the relaxation's mesh ranked them.", "energy_J_m2": 1.27, "specific_resistance_fOhm_m2": 2.27}, "the_boundary": {"about": "In r²SCAN, against the perfect crystal with as many atoms. An atom is disturbed if its dozen or so nearest neighbours lie, as a root mean square, over 0.23 Å from their places on either side, where one of the wrong element counts as missing.", "repeat's_area_A2": 117.8, "excess_volume_A3_per_A2": 0.19, "disturbed_atoms_per_nm2": 52.6, "thickness_of_their_layer_A": 6.5, "change_in_pairs_within_2.52_A_per_nm2": {"Si–Si": 4.2, "Si–Ni": -11.9, "Ni–Ni": 4.2}, "shortest_distances_A": {"Si–Si": {"here": 2.35, "in_the_bulk": 2.65}, "Si–Ni": {"here": 2.17, "in_the_bulk": 2.26}, "Ni–Ni": {"here": 2.5, "in_the_bulk": 2.64}}, "roomiest_hole's_distance_to_its_atoms_A": {"here": 2.19, "in_the_bulk": 1.93}}, "structure": {"repeat_in_the_plane_A": [[10.128, 0.0, 0.0], [0.0, 11.6349, 0.0]], "lower_crystal": {"fills_the_heights_below_A": 0.0, "vectors_A": [[-3.376, 0.0, 0.0], [0.0, -11.6349, 0.0], [0.0, -4.4873, 2.4335]], "atoms_A": [["Ni", 2.532, 8.598, -0.317], ["Ni", 0.844, 9.442, -3.928], ["Ni", 0.844, 12.011, -4.55], ["Ni", 2.532, 11.167, -0.939], ["Si", 2.532, 7.758, -3.671], ["Si", 0.844, 9.729, -1.584], ["Si", 0.844, 12.851, -1.196], ["Si", 2.532, 10.881, -3.283]]}, "atoms_between_A": [["Ni", 7.623, 3.035, 0.317], ["Ni", 4.199, 3.046, 0.324], ["Ni", 0.837, 3.04, 0.346], ["Si", 0.838, 5.244, 0.844], ["Si", 7.613, 5.233, 0.858], ["Si", 4.203, 5.251, 0.864], ["Ni", 7.609, 0.47, 0.927], ["Ni", 4.212, 0.462, 0.933], ["Ni", 0.841, 0.481, 0.971], ["Si", 9.29, 10.417, 1.164], ["Si", 5.928, 10.414, 1.188], ["Si", 4.219, 8.357, 1.206], ["Si", 2.512, 10.42, 1.21], ["Si", 7.619, 8.356, 1.23], ["Si", 0.822, 8.373, 1.251], ["Ni", 5.92, 6.677, 1.481], ["Ni", 2.51, 6.69, 1.494], ["Ni", 9.29, 6.676, 1.503], ["Si", 5.906, 1.907, 1.548], ["Si", 2.538, 1.911, 1.611], ["Si", 9.283, 1.909, 1.621], ["Ni", 5.899, 4.12, 2.104], ["Ni", 2.51, 4.12, 2.141], ["Ni", 9.301, 4.113, 2.159], ["Ni", 4.23, 10.165, 2.711], ["Ni", 7.63, 10.171, 2.726], ["Ni", 0.809, 10.195, 2.754], ["Si", 4.211, 0.723, 3.275], ["Si", 7.62, 0.729, 3.281], ["Si", 0.849, 0.784, 3.329], ["Ni", 4.213, 7.623, 3.339], ["Ni", 7.638, 7.61, 3.367], ["Ni", 0.803, 7.618, 3.392], ["Si", 5.902, 5.953, 3.621], ["Si", 2.508, 5.955, 3.638], ["Si", 9.285, 5.921, 3.66], ["Si", 4.217, 3.913, 3.674], ["Si", 7.572, 3.895, 3.676], ["Si", 0.856, 3.849, 3.74], ["Ni", 5.906, 2.202, 3.856], ["Si", 2.51, 9.071, 3.951], ["Si", 5.943, 9.027, 3.957], ["Ni", 2.582, 2.184, 3.962], ["Ni", 9.241, 2.196, 3.982], ["Si", 9.274, 9.085, 4.094], ["Ni", 5.898, 11.239, 4.464], ["Ni", 2.511, 11.28, 4.544], ["Ni", 9.371, 11.297, 4.631], ["Ni", 4.206, 5.754, 5.187], ["Ni", 7.555, 5.698, 5.198], ["Ni", 0.847, 5.718, 5.248], ["Si", 4.262, 7.987, 5.678], ["Si", 7.609, 7.873, 5.762], ["Si", 0.796, 7.948, 5.767], ["Ni", 4.295, 3.175, 5.805], ["Ni", 7.423, 3.162, 5.817], ["Ni", 0.876, 3.184, 5.856], ["Si", 5.883, 1.392, 5.911], ["Si", 7.594, 11.073, 6.007], ["Si", 2.649, 1.413, 6.127], ["Si", 9.239, 1.499, 6.168], ["Ni", 2.517, 9.398, 6.193], ["Si", 4.267, 10.912, 6.251], ["Ni", 6.003, 9.385, 6.254], ["Si", 0.881, 11.022, 6.341], ["Si", 9.211, 4.56, 6.375], ["Si", 2.571, 4.612, 6.454], ["Ni", 9.263, 9.405, 6.505], ["Si", 5.821, 4.747, 6.579], ["Ni", 2.603, 6.931, 6.928], ["Ni", 9.236, 6.798, 6.99], ["Ni", 5.832, 6.943, 7.005], ["Ni", 0.896, 1.341, 7.576], ["Ni", 4.522, 1.156, 7.588], ["Ni", 7.294, 1.199, 7.679], ["Ni", 2.606, 11.194, 8.004], ["Si", 0.936, 5.762, 8.019], ["Si", 7.395, 3.467, 8.109], ["Si", 4.117, 3.427, 8.119], ["Si", 7.895, 10.571, 8.283], ["Si", 3.05, 8.935, 8.329], ["Si", 5.549, 8.888, 8.426], ["Ni", 1.822, 3.668, 8.564], ["Si", 10.027, 8.709, 8.636], ["Ni", 9.463, 4.254, 8.642], ["Si", 9.16, 1.847, 8.832], ["Ni", 5.711, 4.896, 8.917], ["Si", 2.86, 1.6, 9.05], ["Ni", 4.274, 6.937, 9.226], ["Ni", 6.917, 7.285, 9.297], ["Ni", 1.763, 7.382, 9.354], ["Si", 5.897, 0.324, 9.397], ["Ni", 9.479, 6.683, 9.507], ["Si", 0.82, 0.195, 9.555], ["Si", 7.808, 5.258, 9.801], ["Si", 2.76, 5.318, 9.813], ["Ni", 4.234, 10.408, 9.918], ["Ni", 9.287, 10.39, 10.109], ["Ni", 1.651, 9.776, 10.127], ["Ni", 6.784, 9.81, 10.129], ["Si", 5.225, 3.28, 10.432], ["Si", 0.236, 3.341, 10.468], ["Si", 8.445, 8.313, 10.667], ["Si", 3.367, 8.358, 10.764], ["Ni", 6.884, 1.852, 10.9], ["Ni", 4.33, 1.248, 10.99], ["Ni", 1.837, 1.895, 11.026], ["Ni", 9.435, 1.237, 11.045], ["Si", 5.836, 6.579, 11.073], ["Si", 0.87, 6.517, 11.25], ["Si", 2.68, 11.368, 11.432], ["Si", 7.719, 11.428, 11.464], ["Ni", 4.283, 5.054, 11.593], ["Ni", 9.322, 5.033, 11.605], ["Ni", 6.792, 4.419, 11.729], ["Ni", 1.784, 4.425, 11.829], ["Si", 5.214, 9.704, 11.905], ["Si", 0.14, 9.64, 12.009], ["Si", 8.451, 2.942, 12.236], ["Si", 3.457, 2.954, 12.263], ["Ni", 6.854, 8.197, 12.403], ["Ni", 1.804, 8.207, 12.484], ["Ni", 4.36, 7.559, 12.65], ["Ni", 9.388, 7.532, 12.652], ["Si", 5.918, 1.144, 12.806], ["Si", 0.844, 1.102, 12.867], ["Si", 7.711, 6.072, 13.032], ["Si", 2.706, 6.094, 13.077], ["Ni", 4.253, 11.335, 13.241], ["Ni", 9.297, 11.318, 13.256], ["Ni", 6.769, 10.685, 13.448], ["Ni", 1.73, 10.67, 13.453], ["Si", 5.242, 4.327, 13.573], ["Si", 0.137, 4.305, 13.581], ["Si", 8.433, 9.22, 13.877], ["Si", 3.417, 9.244, 13.88], ["Ni", 1.818, 2.843, 14.013], ["Ni", 6.879, 2.841, 14.041], ["Ni", 9.395, 2.202, 14.237], ["Ni", 4.357, 2.209, 14.24], ["Si", 5.941, 7.461, 14.397], ["Si", 0.849, 7.436, 14.421], ["Si", 2.689, 0.741, 14.683], ["Si", 7.731, 0.74, 14.686], ["Ni", 9.308, 5.983, 14.851], ["Ni", 4.271, 5.995, 14.858], ["Ni", 1.727, 5.336, 15.028], ["Ni", 6.792, 5.352, 15.034], ["Si", 0.138, 10.594, 15.217], ["Si", 5.207, 10.607, 15.221], ["Si", 3.396, 3.889, 15.475], ["Si", 8.452, 3.888, 15.487], ["Ni", 1.808, 9.131, 15.648], ["Ni", 6.871, 9.141, 15.66], ["Ni", 4.343, 8.489, 15.838], ["Ni", 9.397, 8.486, 15.843], ["Si", 0.875, 2.122, 16.0], ["Si", 5.931, 2.127, 16.018]], "upper_crystal": {"fills_the_heights_above_A": 16.152, "vectors_A": [[-5.064, 0.0, 0.0], [0.0, -11.6349, 0.0], [0.0, -5.3299, 1.6114]], "atoms_A": [["Ni", 6.792, 5.34, 15.042], ["Ni", 4.343, 3.163, 17.459], ["Ni", 1.811, 3.811, 17.263], ["Ni", 4.26, 5.988, 14.846], ["Si", 5.929, 2.118, 16.016], ["Si", 5.206, 5.271, 16.822], ["Si", 2.674, 7.033, 16.289], ["Si", 3.397, 3.88, 15.483]]}}, "run_times": ["r²SCAN relaxation of the bulk, in our DFT code (8 atoms): 39 s on 16 vCPUs (AMD EPYC).", "r²SCAN relaxation of the two strained crystals, in our DFT code (8 atoms): 23 s on one H200.", "search for the boundary's low forms, on the learned potentials PET-MAD-XS and PET-MAD, 5 runs: 7,291 to 7,347 s each on 32 vCPUs (AMD EPYC).", "anneals by molecular dynamics, and relaxations with a learned potential, and not DFT, 3 runs (300 to 316 atoms): 304 to 420 s each on one shared H100.", "r²SCAN relaxation of a form of the boundary, in our DFT code, 20 runs (300 to 316 atoms): 13 to 24 s each on one H100.", "r²SCAN single points of the grains' perfect crystals, in our DFT code, 2 runs (8 atoms): 9 to 14 s each on one H100.", "r²SCAN single point of the bicrystal, in our DFT code, 2 runs (308 to 316 atoms): 68 to 71 s each on one H100.", "PBEsol relaxation of the bulk, in our DFT code (8 atoms): 23 s on 16 vCPUs (AMD EPYC).", "PBEsol single point of the bicrystal, in our DFT code (316 atoms): 39 s on one H100.", "PBEsol single points of the grains' perfect crystals, in our DFT code (8 atoms): 11 s on one H100.", "RPBE relaxation of the bulk, in our DFT code (8 atoms): 23 s on 16 vCPUs (AMD EPYC).", "RPBE single point of the bicrystal, in our DFT code (316 atoms): 41 s on one H100.", "RPBE single points of the grains' perfect crystals, in our DFT code (8 atoms): 11 s on one H100.", "r²SCAN transmission in our DFT code, 2 runs (451 to 455 atoms): 204 to 205 s each on one H100.", "PBEsol transmission in our DFT code (455 atoms): 174 s on one H100.", "LAK transmission in our DFT code (455 atoms): 263 s on one H100."]}